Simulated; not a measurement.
{"formula": "Mo2Ni3Si", "space_group": "Amm2", "property": "Bader charges", "method": {"name": "r²SCAN, with Bader's analysis of the density", "program": "our DFT code", "known_error": "In our tests on over 100 crystals, our DFT code's and VASP's mean charges of an element differed by 0.01 e in the median, and by about 0.3 e at most, in perchlorates, where our DFT code's match a calculation with all the electrons."}, "notes": ["Sites are numbered by element in the order of the structure's list, and are given only where an element's atoms differ by 0.05 e or more.", "A Bader charge is not an oxidation state: in a salt it's usually smaller, and in an alloy it also counts how the atoms share the space.", "Our own script averages the atoms' charges, and gives any maximum of the density on a bond between two like atoms of a non-metal or metalloid to those atoms.", "Electrons between the atoms, as in an electride, count as an atom's unless the density has a maximum there."], "caution": "The crystal's structure or ground state is in some doubt; see the notes after the results.", "structure": {"cell": {"a": 7.546, "b": 4.746, "c": 8.071}, "sites": [["Mo", "4c", 0.183, 0, 0], ["Mo", "4c", 0.3113, 0, 0.3288], ["Ni", "2a", 0, 0, 0.4955], ["Ni", "2b", 0.5, 0, 0.8481], ["Ni", "4c", 0.2586, 0, 0.6595], ["Ni", "4d", 0, 0.2469, 0.2494], ["Si", "4e", 0.5, 0.2471, 0.0848]], "relaxed_in": "r²SCAN", "starting_structure": "a calculated one from the Materials Project"}, "values": {"mean_charges_e": {"Mo": 0.58, "Ni": -0.44, "Si": 0.15}, "charges_of_unlike_sites_e": {"Ni1": -0.3, "Ni2": -0.62, "Ni3": -0.54, "Ni4": -0.32}, "mean_basin_volumes_Å3": {"Mo": 14.0, "Ni": 11.1, "Si": 10.9}}, "ground_state": {"method": "r²SCAN", "program": "our DFT code", "energy_above_hull_meV_per_atom": 91, "magnetic_order": "ferromagnetic", "kind_of_order_is_decided_in_this_method": false}, "notes_on_the_results": {"notes": ["The remaining notes are on the crystal's structure and ground state.", "The crystal lies 91 meV per atom above another structure of this formula, one from our own calculations in space group R-3m.", "The magnetic order is undecided, since the lowest states are too close to rank with confidence. DFT often gives a metal weak moments that the real one lacks, so this one's may not be real."]}, "run_times": {"this_property": ["Our DFT code, r²SCAN single point with Bader charges (12 atoms, 576 k-points, spin-polarised): 1.8 min on 16 vCPUs (Intel Xeon)."]}}